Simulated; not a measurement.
{"formula": "C4H10CuIN2", "space_group": "C2/m", "property": "Seebeck coefficient against doping and temperature", "of": {"carriers": "electrons"}, "method": {"name": "Boltzmann equation at a constant relaxation time, on HSE06's bands with spin–orbit coupling, as our own script fitted them to its levels and r²SCAN's", "program": "The DFT code and BoltzTraP2 26.3.1", "known_error": "In our only tests with gaps over 1 eV in r²SCAN, on three oxides and TiCoSb, whose gaps reach 2.2 eV, it fell short of all 14 measured coefficients, typically by a third."}, "notes": ["BoltzTraP2 interpolated the bands from 205 k-points that symmetry leaves distinct, and misses further points near the edges by about 1 meV.", "Each mass is that of one parabolic band with as many electrons and the same conductivity or Seebeck coefficient.", "The values without an axis are for grains of all orientations side by side. In so low a symmetry the axes are the conductivity's principal ones, which are found anew at each doping and temperature.", "While one sign of carrier conducts, the coefficient depends on how the relaxation time changes with energy, and not on its length. The second set of values has scattering in proportion to the density of states, which in doped crystals missed measurements by more, nearly always falling short, and sometimes had the wrong sign.", "The highest power factor is sought among the dopings of 10¹⁷ to 10²¹ per cm³ that give the coefficient the carriers' own sign, and leave the Fermi level within 0.5 eV of the gap.", "Doping only moves the Fermi level in the static crystal's bands, which is crude at 10²¹ per cm³. Phonon drag and polarons are left out, and whether the crystal can be so doped or so heated isn't calculated.", "The remaining notes are on the crystal's structure and ground state.", "r²SCAN binds monovalent Cu in halides too weakly against divalent Cu and the metal, by 0.3 to 0.5 eV for each Cu atom in our tests against measurement. So it makes the real CuCl, CuBr and CuI unstable, and halides with less Cu too stable.", "r²SCAN+rVV10 puts Cu's and Ag's filled d levels too high, so such a compound's gap is typically 0.6 to 1.1 eV too narrow, and can close."], "caution": "Some of these results are doubtful; see the notes after them.", "values": {"net_doping_per_cm3": [1e+18, 1e+19, 1e+20, 1e+21], "seebeck_coefficient_microvolt_per_K": {"300 K": [-449, -255, -94, -28], "600 K": [-541, -345, -162, -57], "900 K": [-599, -402, -213, -80]}, "seebeck_coefficient_with_scattering_by_density_of_states_microvolt_per_K": {"300 K": [-397, -207, -60, 8], "600 K": [-486, -290, -113, -1], "900 K": [-537, -340, -152, -17]}, "seebeck_coefficient_by_axis_microvolt_per_K": {"best conducting": {"300 K": [-450, -256, -95, -34], "600 K": [-543, -347, -165, -70], "900 K": [-605, -407, -220, -95]}, "second": {"300 K": [-447, -253, -92, -14], "600 K": [-536, -339, -156, -30], "900 K": [-587, -389, -199, -49]}, "third": {"300 K": [-450, -257, -96, -19], "600 K": [-543, -347, -164, -37], "900 K": [-598, -400, -210, -57]}}, "conductivity_over_relaxation_time_1e18_per_ohm_m_s": {"300 K": [0.043, 0.43, 4.1, 29], "600 K": [0.041, 0.4, 3.9, 28], "900 K": [0.038, 0.37, 3.6, 27]}, "conductivity_over_relaxation_time_by_axis_1e18_per_ohm_m_s": {"best conducting": {"300 K": [0.073, 0.73, 6.9, 54], "600 K": [0.069, 0.69, 6.6, 54], "900 K": [0.065, 0.65, 6.3, 53]}, "second": {"300 K": [0.035, 0.34, 3.2, 18], "600 K": [0.032, 0.31, 3.0, 17], "900 K": [0.028, 0.28, 2.6, 16]}, "third": {"300 K": [0.022, 0.22, 2.1, 15], "600 K": [0.021, 0.21, 2.0, 14], "900 K": [0.02, 0.2, 1.9, 13]}}, "fermi_level_above_the_conduction_band_bottom_eV": {"300 K": [-0.07, 0.0, 0.1, 0.41], "600 K": [-0.2, -0.07, 0.08, 0.39], "900 K": [-0.35, -0.17, 0.04, 0.37]}, "conductivity_mass_in_electron_masses": {"300 K": [0.65, 0.66, 0.69, 0.97], "600 K": [0.69, 0.7, 0.73, 0.99], "900 K": [0.75, 0.75, 0.78, 1.0]}, "seebeck_mass_in_electron_masses": {"300 K": [0.71, 0.71, 0.72, 0.92], "600 K": [0.72, 0.73, 0.74, 0.96], "900 K": [0.76, 0.76, 0.77, 0.93]}, "highest_power_factor_over_relaxation_time_1e10_W_per_m_K2_s": {"300 K": 3.8, "600 K": 10, "900 K": 19}, "doping_at_that_power_factor_per_cm3": {"300 K": 5e+19, "600 K": 2e+20, "900 K": 3e+20}, "seebeck_coefficient_at_that_power_factor_microvolt_per_K": {"300 K": -138, "600 K": -134, "900 K": -130}, "gap_of_these_bands_eV": 3.86}, "structure": {"cell": {"a": 9.964, "b": 12.079, "c": 6.693, "beta": 120.22}, "sites": [["N", "8j", 0.1731, 0.1405, 0.4323], ["H", "8j", 0.028, 0.2346, 0.7681], ["H", "8j", 0.1003, 0.419, 0.3502], ["H", "8j", 0.1208, 0.25, 0.1645], ["H", "8j", 0.1302, 0.3448, 0.5964], ["H", "8j", 0.1481, 0.1277, 0.5612], ["Cu", "4i", 0.0873, 0, 0.2197], ["C", "8j", 0.0977, 0.2432, 0.3075], ["C", "8j", 0.157, 0.3465, 0.4568], ["I", "4i", 0.2163, 0, 0.9607]], "relaxed_in": "r²SCAN+rVV10", "starting_structure": "a measured one from the Crystallography Open Database"}, "ground_state": {"method": "r²SCAN+rVV10", "program": "dft", "energy_above_hull_meV_per_atom": 132, "magnetic_order": "none"}, "notes_on_the_results": {"notes": ["The bands are r²SCAN's, corrected by a fit to HSE06's own levels at 48 k-points. Near the edges the fit misses a point that is left out of it by about 10 meV, on average.", "The bands have a gap of 3.86 eV, against a gap of 2.47 eV in r²SCAN with spin–orbit coupling.", "Within 0.3 eV of their bottom, the conduction bands have minima at Γ (one valley). Near the valence band's top the fit misses one of HSE06's own levels by 38 meV.", "The remaining notes are on the crystal's structure and ground state.", "Its volume ends 6% smaller than in the measured structure from which it began. The calculation leaves out thermal and zero-point expansion."]}, "run_times": {"this_property": ["r²SCAN single point (36 atoms, 36 k-points): 15 s on 4 vCPUs (AMD EPYC).", "r²SCAN single point (36 atoms, 120 k-points): 12 s on 16 vCPUs (AMD EPYC).", "r²SCAN single point with band energies, 2 runs (36 atoms, 36 k-points): 7 s (bands at 5 k-points) and 11 s (bands at 76 k-points) on 16 vCPUs (AMD EPYC).", "r²SCAN+SOC single point with band energies, 6 runs (36 atoms, 36 k-points): from 16 s (bands at 6 k-points) to 44 s (bands at 67 k-points) on 16 vCPUs (AMD EPYC), summing to 2.9 min.", "Gaussian-process model of a hybrid's correction to the bands, 4 runs: 1 to 3 s each on 4 vCPUs (Intel Xeon), summing to 7 s.", "HSE06+SOC single point with band energies, 3 runs (36 atoms, 12 k-points, light settings): from 1.8 min (bands at 12 k-points) to 2.6 min (bands at 18 k-points) on 16 vCPUs (AMD EPYC), summing to 6.3 min.", "BoltzTraP2, band interpolation and Boltzmann transport (36 atoms, 10 bands, 205 irreducible k-points): 4 s on 4 vCPUs (Intel Xeon).", "BoltzTraP2, band interpolation and search for valleys (36 atoms, 10 bands, 205 irreducible k-points): 2 s on 4 vCPUs (Intel Xeon).", "Together these used 2.6 vCPU-hours."]}}